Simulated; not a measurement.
{"formula": "K2InPuBr6", "space_group": "P2_1/c", "property": "relaxed structure and formation energy", "method": {"name": "r²SCAN+U (U = 1 eV on Pu)", "program": "dft", "known_error": "On 18 oxides and halides of Np and Pu in our tests, each left out of the fit of its elements' energies, it missed measured formation enthalpies by 0.04 eV per atom on average, but, partly against estimated enthalpies, it put some halides 0.05 to 0.27 too low."}, "notes": ["A learned potential took the relaxation's first steps, and DFT finished it. No distortion of lower symmetry was looked for, except any that an order of spins or orbitals brings, so the crystal may be unstable against one.", "The values with spin–orbit coupling rest on a further run, with no atom moved and the spins started along c. All the others leave it out.", "The hull is built from a list of measured and predicted phases of these elements, in the same method. Most of those were relaxed by a learned potential and then loosely by DFT, which in a few left the potential's cell as it was.", "The energies of the metals with a U, and of O₂, F₂ and Cl₂, each have a shift that is fitted to measured formation enthalpies.", "The density takes Pu's mass number as 244.", "A label such as Br1 counts that element's sites, in the structure's order.", "The formation energy is relative to bcc K, tetragonal In, Pu's fitted energy and solid Br₂.", "Our list of phases has no other structure of this formula, so none was compared.", "The moments on plutonium are the spins alone, without the orbital moment, which opposes the spin and is usually as large or larger. The real moments on plutonium, and their order, may be quite different, or they may vanish. With five 5f electrons plutonium's real moment is about 1 μB at most, and with six it is zero, so a larger spin here doesn't mean a larger real moment.", "Plutonium has no stable isotope, so this crystal is radioactive.", "The formation energy isn't corrected for spin–orbit coupling.", "In our tests on NpO₂ and PuO₂, the gap in r²SCAN+U was 0.9 to 1.4 eV too narrow (against the measured gaps in McCleskey et al., J. Appl. Phys. 113, 013515, 2013).", "r²SCAN+U can choose the wrong magnetic order, or give one to a crystal that really has none."], "caution": "Some of these results are doubtful; see the notes after them.", "structure": {"cell": {"a": 7.76, "b": 8.506, "c": 13.262, "beta": 122.26}, "sites": [["K", "4e", 0.2024, 0.09, 0.7408], ["In", "2a", 0, 0, 0], ["Pu", "2d", 0.5, 0, 0.5], ["Br", "4e", 0.1366, 0.1733, 0.4411], ["Br", "4e", 0.2613, 0.7143, 0.4211], ["Br", "4e", 0.4088, 0.0617, 0.263]], "relaxed_in": "r²SCAN+U (U = 1 eV on Pu)", "before_relaxation": {"source": "a calculated one from the Alexandria database", "space_group": "P2_1/c", "cell": {"a": 7.856, "b": 8.514, "c": 13.747, "beta": 123.78}, "sites": [["K", "4e", 0.2126, 0.084, 0.7466], ["In", "2a", 0, 0, 0], ["Pu", "2d", 0.5, 0, 0.5], ["Br", "4e", 0.141, 0.1794, 0.4356], ["Br", "4e", 0.2621, 0.7131, 0.4278], ["Br", "4e", 0.4029, 0.057, 0.2672]]}}, "values": {"formation_energy_eV_per_atom": -1.752, "energy_above_hull_meV_per_atom": 32, "band_gap_eV": 1.53, "gap_is_direct": false, "least_direct_gap_eV": 1.6, "density_g_per_cm3": 4.11, "volume_Å3_per_atom": 37.01, "magnetic_order": "ferromagnetic", "kind_of_order_is_decided_in_this_method": false, "net_moment_μB_per_formula_unit": 5.0, "band_gap_with_spin_orbit_eV": 1.65, "dimensions_of_bonding": 3, "is_polar": false, "nearest_neighbours_Å": {"Pu–Br": 2.88, "In–Br": 3.22, "K–Br": 3.31}, "neighbours": {"K": "7 Br at 3.31 to 3.79 Å [1 more Br at 4.32 Å]", "In": "6 Br (2 at 3.22, 2 at 3.27 and 2 at 3.29 Å) [InBr₆ octahedron, angles 82 to 98°]", "Pu": "6 Br (2 at 2.88, 2 at 2.89 and 2 at 2.90 Å) [PuBr₆ octahedron]", "Br1": "1 Pu at 2.90 Å, 1 In at 3.22 Å and 3 K (1 at 3.31, 1 at 3.58 and 1 at 3.79 Å)", "Br2": "1 Pu at 2.89 Å, 1 In at 3.29 Å and 2 K at 3.39 and 3.48 Å", "Br3": "1 Pu at 2.88 Å, 1 In at 3.27 Å and 2 K at 3.31 Å"}, "lowest_mixture_of_other_formulas": [{"formula": "K2PuBr5", "space_group": "Pnma", "share_of_atoms": 0.8, "formation_energy_eV_per_atom": -2.038, "structure_is_by_analogy": true}, {"formula": "InBr", "space_group": "Cmcm", "share_of_atoms": 0.2, "formation_energy_eV_per_atom": -0.765, "structure_is_from": "the Materials Project"}], "energy_above_that_mixture_meV_per_atom": 32}, "notes_on_the_results": {"notes": ["Another state ties with parallel spins, which are shown by convention.", "Through its 6 Br, In shares corners with 6 Pu. Through its 6 Br, Pu shares corners with 6 In. That count leaves out K.", "The magnetic order is undecided, since the lowest states are too close to rank with confidence. The spins lie 7.8 Å or more apart and hardly couple, so they would be paramagnetic at all but the lowest temperatures.", "The gap depends on the order: in r²SCAN+U and on the same k-points, another state, with opposed spins and no net moment, has a gap that is 0.16 eV wider.", "Occupations of the f shells' natural orbitals, out of 1 for each spin, with U = 1 eV on Pu: Pu, majority 1.00 × 2, 0.99 × 3, 0.08, 0.07 and minority 0.04 × 2, 0.03, 0.01 × 3, 0.00. These 5f orbitals are found without spin–orbit coupling, which would mix them, so the real states are combinations of them.", "The electrons with a U may settle in several states, and this is the lowest that a search found in this cell.", "The band gap is indirect, from the zone-boundary point k = (0.5, 0, 0) to the zone-boundary point k = (0.5, 0.5, −0.5). Both edges of the gap belong to the majority spin. The least direct gap within one spin lies at the zone-boundary point k = (0.5, 0, 0). Here k is in the reciprocal axes of the conventional cell."]}, "run_times": {"relaxation_and_ground_state": ["The learned potential PET-OMat, first guess at the structure, which DFT may not use (20 atoms): 11 s on 4 vCPUs (AMD EPYC).", "r²SCAN+U single point, 9 runs (spin-polarised): from 23 s (20 atoms, 12 k-points, light settings) to 84 s (20 atoms, 18 k-points) on 16 vCPUs (Intel Xeon), summing to 7.8 min.", "r²SCAN+U single point, 4 runs (20 atoms, spin-polarised, light settings): from 65 s (8 k-points) to 2.2 min (16 k-points) on 4 vCPUs (Intel Xeon), summing to 5.9 min.", "r²SCAN+U search for the lowest filling of the orbitals, 2 runs (20 atoms, 4 k-points, spin-polarised, light settings): 76 s each on 4 vCPUs.", "r²SCAN+U relaxation, 4 runs (spin-polarised): from 5.4 min (20 atoms, 60 k-points, 2 steps) to 22 min (20 atoms, 18 k-points, 16 steps) on 16 vCPUs (Intel Xeon), summing to 40 min.", "r²SCAN+U single point with band energies, 3 runs (20 atoms, spin-polarised): from 54 s (12 k-points, bands at 14 k-points) to 2.6 min (64 k-points, bands at 59 k-points) on 16 vCPUs (Intel Xeon), summing to 6.0 min.", "r²SCAN+U+SOC single point with band energies (20 atoms, 12 k-points, bands at 14 k-points): 7.0 min on 16 vCPUs (Intel Xeon).", "r²SCAN+U+SOC single point with band energies (20 atoms, 12 k-points, with a search for the band edges over many further k-points): 20 min on 32 vCPUs (Intel Xeon).", "Together these used 27 vCPU-hours."]}}